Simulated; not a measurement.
{"formula": "Nd3MnBi5", "space_group": "P6_3/mcm", "property": "orbital make-up of the electronic states", "method": {"name": "r²SCAN+rVV10, with Löwdin's projections of the states", "program": "our DFT code", "known_error": "In our tests on 61 crystals, our DFT code and VASP agreed within 0.05 eV on a centre and 1 point on a share nine times in ten, but another choice of orbitals often changes a share by 10 to 60% of itself, and typically moves a centre by 0.1 eV, or by 0.3 for an early metal's d and 0.7 for a metal's p."}, "notes": ["Our DFT code projects the states on free atoms' orbitals, made orthogonal by Löwdin's method, and our own script averages over energy, so counts and shares are approximate.", "A shell's centre is the mean energy of the middle 80% of its filled states, over all its element's atoms, and its marks are the means around their 10% and 90% points. Its count includes its share of the bonds, so a formally empty shell has one too.", "Energies are from the Fermi level, and states are counted down to −12 eV, or −17 for Nd 5d, Bi 6s and Bi 6p. A shell may have gaps between its marks, so its centre is a mean and needn't be a level. Weight in a distant band can pull a mark far out, and the centre too.", "Densities of states are of both spins, and are converged to about 5%, except beside narrow peaks and in dips. Those at the Fermi level are averaged over about 0.1 eV, so beside a steep edge they take in its tail.", "The rest of the states lies in shells that aren't named, such as most elements' outer s, or in no orbital, as between the atoms. Most metals' empty p shells aren't projected on, so their neighbours' counts and shares take in part of that weight.", "The d shell of Nd is wide enough to take in part of the neighbours' states, so its weight in the filled states and at the Fermi level can be too high.", "These states are calculated without spin–orbit coupling, which would split Bi 6p.", "The remaining notes are on the crystal's structure and ground state.", "Nd is calculated as trivalent, with its 4f electrons held in the core, so their moment and levels are left out. Its PAW file is pslibrary's, regenerated with an added f projector that was set by agreement with VASP.", "The ground state's values with spin–orbit coupling are our DFT code's without it, plus the changes that VASP finds in r²SCAN, since our DFT code can't add it with our PAW files that hold 4f electrons in the core.", "r²SCAN+rVV10 can give a metal moments that are too large, or that the real one lacks, and can choose the wrong order."], "structure": {"cell": {"a": 9.62, "c": 6.438}, "sites": [["Nd", "6g", 0.3787, 0, 0.25], ["Mn", "2b", 0, 0, 0], ["Bi", "4d", "1/3", "2/3", 0], ["Bi", "6g", 0.7431, 0, 0.25]], "relaxed_in": "r²SCAN+rVV10", "starting_structure": "a measured one from the Crystallography Open Database"}, "values": {"filled_shells": {"Nd 5d": {"electrons_per_atom": 2.2, "centre_eV": null, "lower_mark_eV": null, "upper_mark_eV": -0.5}, "Mn 3d": {"electrons_per_atom": 5.5, "centre_eV": -3.48, "lower_mark_eV": -4.3, "upper_mark_eV": -1.6}, "Bi 6s": {"electrons_per_atom": 1.7, "centre_eV": -10.88, "lower_mark_eV": -11.8, "upper_mark_eV": -8.0}, "Bi 6p": {"electrons_per_atom": 3.5, "centre_eV": -2.46, "lower_mark_eV": -4.4, "upper_mark_eV": -0.6}}, "states_at_the_fermi_level_per_eV_per_atom": 0.37, "mean_states_per_eV_per_atom_in_ranges_from_the_fermi_level": {"−1.5 to 0 eV": 0.63, "−0.3 to 0 eV": 0.47, "0 to 0.3 eV": 0.41, "0 to 1.5 eV": 0.51}, "shares_at_the_fermi_level_percent": {"Bi 6p": 59, "Nd 5d": 29, "Mn 3d": 6, "Bi 6s": 2, "the rest": 4}, "states_at_the_fermi_level_per_eV_per_atom_of_its_element": {"Nd 5d": 0.32, "Mn 3d": 0.19, "Bi 6s": 0.014, "Bi 6p": 0.39}}, "ground_state": {"method": "r²SCAN+rVV10", "program": "our DFT code", "energy_above_hull_meV_per_atom": 76, "magnetic_order_without_4f_moments": "ferromagnetic"}, "notes_on_the_results": {"notes": ["Part of Nd 5d lies far down, among the s bands, which pull its lower mark down to −8.1 eV, and can pull its centre too, which comes out at −2.33 eV, so neither is given as a value.", "Within 1.5 eV of the Fermi level the density of states, per eV and atom and averaged over about 0.1 eV, is highest (0.96) at the upper end of that range. Within 1.5 eV of the Fermi level it is lowest (0.17) at +0.85 eV.", "The remaining notes are on the crystal's structure and ground state.", "Spin–orbit coupling takes the ground state's density of states at the Fermi level from 0.37 to 0.45 per eV per atom."]}, "run_times": {"this_property": ["Our DFT code, r²SCAN+rVV10 single point with density of states, 2 runs (18 atoms, 640-point k-mesh for the density of states, spin-polarised): 1.8 min (150 k-points) and 2.4 min (441 k-points) on 16 vCPUs (AMD EPYC)."]}}